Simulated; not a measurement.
{"formula": "NH4V(NH3)O(PO4)", "space_group": "P2_1", "property": "effective masses", "method": {"name": "r²SCAN+U+rVV10 without spin–orbit coupling or phonons, as the bare bands' conductivity masses, averaged over each edge's carriers at 300 K", "program": "The DFT code and BoltzTraP2 26.3.1"}, "notes": ["A carrier's mass is the harmonic mean over directions.", "The distance to the next band is the least at one k-point, among the states within 0.1 eV of the edge.", "A density-of-states mass is that of one band with both spins which would hold as many carriers.", "The moments are held in their order, which a real crystal may have lost at 300 K. Another order, even of nearly the same energy, can halve or double a heavy mass.", "Values are capped at 50 mₑ. A heavier mass is only rough, and the interpolation's noise can make it far too light.", "These masses can depend strongly on the U, and with the same U two codes differed by a quarter in one of our tests. Real carriers in such a crystal may hop as small polarons, which are left out.", "Coordinates of k are in the reciprocal axes of the conventional cell.", "The remaining notes are on the crystal's structure and ground state.", "r²SCAN+U+rVV10 can choose the wrong magnetic order, or give one to a crystal that really has none.", "A U can give moments to a compound with one d electron that really has none, as it does the metal SrVO₃, and VO₂, whose ions really pair."], "caution": "Some of these results are doubtful; see the notes after them.", "structure": {"cell": {"a": 6.727, "b": 4.869, "c": 8.317, "beta": 90.19}, "sites": [["V", "2a", 0.1472, 0, 0.3364], ["P", "2a", 0.1293, 0.0453, 0.7242], ["O", "2a", 0.0323, 0.7182, 0.1894], ["O", "2a", 0.0782, 0.7394, 0.7258], ["O", "2a", 0.1214, 0.1679, 0.5499], ["O", "2a", 0.3282, 0.1426, 0.245], ["O", "2a", 0.3334, 0.0849, 0.7991], ["N", "2a", 0.3333, 0.5652, 0.9837], ["N", "2a", 0.3351, 0.6898, 0.4396], ["H", "2a", 0.2052, 0.5927, 0.0502], ["H", "2a", 0.2608, 0.5191, 0.4774], ["H", "2a", 0.3479, 0.7272, 0.9057], ["H", "2a", 0.3243, 0.3865, 0.9163], ["H", "2a", 0.437, 0.6328, 0.3546], ["H", "2a", 0.4134, 0.7566, 0.5371], ["H", "2a", 0.4522, 0.5568, 0.0611]], "relaxed_in": "r²SCAN+U+rVV10 (U = 1 eV on V)", "starting_structure": "a measured one from the Crystallography Open Database"}, "values": {"electron_mass_mₑ": 34, "electron_masses_by_direction_mₑ": {"along b": 20, "at 4° from a": 39, "at 4° from the normal to the ab plane": "over 50"}, "electron_density_of_states_mass_mₑ": 14, "effective_density_of_conduction_states_at_300_K_per_cm3": 1.3e+21, "conduction_bottom_at": "zone-boundary point k = (0, 0, 0.5)", "distance_to_the_next_conduction_band_of_its_spin_eV": 0.0, "distance_to_the_conduction_bottom_of_the_other_spin_eV": 0.72, "hole_mass_mₑ": 29, "hole_masses_by_direction_mₑ": {"along b": 13, "at 14° from the normal to the bc plane": 46, "at 14° from c": "over 50"}, "hole_density_of_states_mass_mₑ": 14, "effective_density_of_valence_states_at_300_K_per_cm3": 1.3e+21, "valence_top_at": "near k = (0, 0.29, 0.5)", "distance_to_the_next_valence_band_of_its_spin_eV": 0.0, "distance_to_the_valence_top_of_the_other_spin_eV": 1.69}, "ground_state": {"method": "r²SCAN+U+rVV10", "program": "dft", "energy_above_hull_meV_per_atom": 0, "magnetic_order": "ferromagnetic", "kind_of_order_is_decided_in_this_method": false}, "notes_on_the_results": {"notes": ["Electrons, whose edge lies at the zone-boundary point k = (0, 0, 0.5): 19.6 mₑ along b, 39.2 at 4° from a and 90 at 4° from the normal to the ab plane, with a harmonic mean of 34.3. Their density-of-states mass, that of one band with both spins which would hold as many carriers as all their valleys do, is 14.2 mₑ. At the edge's own wavevector, the next band of its spin lies 0.08 eV higher. Among the states within 0.1 eV of the edge, that vertical distance falls to zero. The other spin's edge lies about 0.72 eV higher.", "Holes, whose edge lies at a point near k = (0, 0.29, 0.5): 13.1 mₑ along b, 45.5 at 14° from the normal to the bc plane and 170 at 14° from c, with a harmonic mean of 28.9. Their density-of-states mass, that of one band with both spins which would hold as many carriers as all their valleys do, is 14.1 mₑ. At the edge's own wavevector, the next band of its spin lies 0.09 eV lower. Among the states within 0.1 eV of the edge, that vertical distance falls to zero. The other spin's edge lies about 1.69 eV lower.", "The remaining notes are on the crystal's structure and ground state.", "The magnetic order is undecided, since the lowest states are too close to rank with confidence."], "on_the_method": {"known_error": "We have no test on magnets or on bands as narrow as its electrons' and holes', whose masses depend strongly on the functional and the U, and whose real carriers often hop as small polarons."}}, "run_times": {"this_property": ["r²SCAN+U+rVV10 single point with band energies, 5 runs (32 atoms, 168 k-points, spin-polarised): from 33 s (bands at 1 k-point) to 2.0 min (bands at 320 k-points) on 16 vCPUs, summing to 5.5 min.", "BoltzTraP2, band interpolation and Boltzmann transport (32 atoms, 6 bands, 134 irreducible k-points): 3 s on 4 vCPUs (AMD EPYC).", "Together these used 88 vCPU-minutes."]}}